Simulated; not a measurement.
{"formula": "In4Sn3", "space_group": "R-3m", "property": "relaxed structure and formation energy", "method": {"name": "r²SCAN", "program": "dft", "known_error": "On alloys and other crystals with few anions or none in our tests, it missed measured formation enthalpies by 0.05 eV per atom and volumes by 1.5% on average. Its competing phases and elements may have used any of our builds. Put on one zero, their energies agreed within 0.13 meV per atom in nine of ten, but about one magnetic run in fifty ended in another state."}, "notes": ["A learned potential took the relaxation's first steps, and DFT finished it. No distortion of lower symmetry was looked for, except any that an order of spins or orbitals brings, so the crystal may be unstable against one.", "The hull is built from a list of measured and predicted phases of these elements, in the same method. Most of those were relaxed by a learned potential and then loosely by DFT, which in a few left the potential's cell as it was.", "The states at the Fermi level are averaged over about 0.1 eV.", "A label such as In1 counts that element's sites, in the structure's order.", "The formation energy is relative to tetragonal In and grey Sn.", "r²SCAN puts grey tin, the reference for Sn, about 0.1 eV per atom too far below white tin, the metal (against the real difference in Mehl et al., arXiv:2010.07168). So a metal's formation energy can be about 0.1 eV too high for each Sn atom, as our fit to measured intermetallics also finds, with a wide scatter. That changes its energy above the hull only where elemental Sn is a competing phase."], "values": {"formation_energy_eV_per_atom": 0.074, "energy_above_hull_meV_per_atom": 85, "cohesive_energy_eV_per_atom": 2.69, "band_gap_eV": 0.0, "states_at_fermi_level_per_eV_per_atom": 0.51, "unenhanced_sommerfeld_coefficient_mJ_per_K2_per_mol_of_atoms": 1.2, "density_g_per_cm3": 6.76, "volume_Å3_per_atom": 28.63, "magnetic_order": "none", "formation_energy_with_spin_orbit_eV_per_atom": 0.072, "band_gap_with_spin_orbit_eV": 0.0, "states_at_fermi_level_with_spin_orbit_per_eV_per_atom": 0.51, "dimensions_of_bonding": 3, "is_polar": false, "nearest_neighbours_Å": {"Sn–Sn": 2.97, "In–Sn": 3.0}, "neighbours": {"In1": "3 Sn at 3.00 Å and 3 In at 3.12 Å", "In2": "3 Sn at 3.11 Å and 3 In at 3.12 Å", "Sn1": "6 In at 3.00 Å [octahedron, angles 86 to 94°]", "Sn2": "3 Sn at 2.97 Å and 3 In at 3.11 Å"}, "lowest_mixture_of_other_formulas": [{"formula": "In", "space_group": "Cmce", "share_of_atoms": 0.571, "formation_energy_eV_per_atom": -0.019, "lies_below_the_elements_reference": true, "structure_is_by_analogy": true}, {"formula": "Sn", "share_of_atoms": 0.429}], "energy_above_that_mixture_meV_per_atom": 85}, "structure": {"cell": {"a": 4.4, "c": 35.851}, "sites": [["In", "6c", 0, 0, 0.2888], ["In", "6c", 0, 0, 0.4283], ["Sn", "3a", 0, 0, 0], ["Sn", "6c", 0, 0, 0.1452]], "relaxed_in": "r²SCAN", "before_relaxation": {"source": "a calculated one from the Alexandria database", "space_group": "R-3m", "cell": {"a": 4.46, "c": 35.907}, "sites": [["In", "6c", 0, 0, 0.2885], ["In", "6c", 0, 0, 0.4287], ["Sn", "3a", 0, 0, 0], ["Sn", "6c", 0, 0, 0.1453]]}}, "notes_on_the_results": {"notes": ["The values with spin–orbit coupling rest on a further run, with no atom moved. All the others leave it out. The coupling's change in the states at the Fermi level is only rough, above all near a band's edge, since its tetrahedra aren't corrected for the bands' curvature.", "Another structure of this formula, one from Alexandria in space group P-1, lies 25 meV per atom above the crystal.", "No lower state came from starting with parallel or opposed spins."]}, "run_times": {"relaxation_and_ground_state": ["The learned potential PET-MAD, first guess at the structure, which DFT may not use (7 atoms): 15 s on 4 vCPUs (AMD EPYC).", "r²SCAN single point, 10 runs: from 8 s (7 atoms, 169 k-points, light settings) to 37 s (7 atoms, 578 k-points) on 4 vCPUs (Intel Xeon), summing to 2.4 min.", "r²SCAN single point, 2 runs (14 atoms, spin-polarised, light settings): 10 s (98 k-points) and 13 s (100 k-points) on 16 vCPUs (Intel Xeon).", "r²SCAN relaxation (7 atoms, 196 k-points, 4 steps): 15 s on 4 vCPUs (Intel Xeon).", "r²SCAN relaxation (7 atoms, 578 k-points, 6 steps): 14 s on 16 vCPUs (Intel Xeon).", "r²SCAN single point with band energies (7 atoms, 338 k-points, bands at 150 k-points): 10 s on 16 vCPUs (Intel Xeon).", "r²SCAN single point with density of states (7 atoms, 100 k-points, 800-point k-mesh for the density of states): 14 s on 4 vCPUs (Intel Xeon).", "r²SCAN+SOC single point with density of states (7 atoms, 100 k-points, 800-point k-mesh for the density of states): 20 s on 16 vCPUs (Intel Xeon).", "Together these used 30 vCPU-minutes."]}}